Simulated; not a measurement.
{"fragment": "Ta(CH3C(CH2)(CH3)N)(N(CH3)2)3", "formula": "TaC10H26N4", "face": "ε-TaN(10-11)", "about": "Part of a network of reactions for the thermal atomic layer deposition of TaN on itself. The slab was cut from the crystal at rev-vdW-DF2's lattice (a = 5.210, c = 2.913 Å), and is 9.2 Å thick, with its lowest 58% of atoms held and N outermost. In rev-vdW-DF2 it had the lowest surface energy of 12 endings with the film's own formula, of 4 low-index faces that aren't polar, each in its smallest cell. In rev-vdW-DF2's tests of this slab with Cl, CO and an adatom, a finer k-mesh than the energies' moved an energy of adsorption by up to 0.02 eV (0.7%), a wider cell (where the site was the same) by 0.006 eV (0.3%), and more held layers by 0.03 eV (1.1%), where the percentages are of those energies' mean size. Vibrations are taken on a rigid slab, so by the reduced mass the stretch of a bond to one of its N, other than H's, can be a quarter or more too low. The film is taken to be this form of the crystal, though it may grow in another, or be amorphous.", "method": "Plane-wave PAW DFT. rev-vdW-DF2 made the structures and vibrations, from starts that learned potentials proposed, and r²SCAN+rVV10, optB88-vdW and RPBE are single points on those structures. optB88-vdW is close kin to rev-vdW-DF2, so their agreement shows little, and RPBE has no dispersion, so it binds large fragments too weakly. A star marks what is adsorbed. Each fragment is alone in its cell on a clean face, where a film that grows is crowded and rough. Energies are electronic, with no zero-point energy unless they say so. The slab is Ta84N84, with its lowest 98 atoms held, in a cell of 1.96 nm² by 27.5 Å, with a dipole correction. Its k-mesh is 2×2 shifted for structures and 2×2 shifted for energies, which are extrapolated from a Gaussian smearing of 0.2 eV. Each energy had a search for lower electronic states. rev-vdW-DF2's also tested for a magnet, and the other methods have spin only where it found one. Free molecules and solids were relaxed in rev-vdW-DF2 too, in cells and meshes of their own, and each method has one cutoff for them and the slab. Atoms count as bonded within 1.22 times the sum of their covalent radii plus 0.1 Å, and hollows of different stacking aren't told apart. Wavenumbers are with the slab held still, so by the reduced mass the stretch of a bond to one of its atoms is too low, by up to about half where that atom is much the lighter.", "search": "The learned potential PET-MAD relaxed 112 starts, which were made by docking it at random sites. It then tried 96 changes to the lowest. Another learned potential relaxed 144 more starts. DFT relaxed 4 of the proposed structures.", "known_errors": ["Against 9 binding energies of H, O and small molecules on Ru, Rh and Ir, derived from measurements, the mean absolute error was 0.33 eV (29% of the mean size) in rev-vdW-DF2, 0.49 (43%) in r²SCAN+rVV10, 0.33 (29%) in optB88-vdW and 0.29 (25%) in RPBE. In rev-vdW-DF2, all of them were too strong. RPBE's error is mostly that of NH₃ and two alkanes, which it binds too weakly or not at all. In rev-vdW-DF2, 7 differences between them of over 0.2 eV (0.61 on average) were 25% off, and 100% had the right sign. So rev-vdW-DF2 missed our pass mark (0.2 eV and 25%, with differences under 50% off and 85% right in sign). Trends between faces are barely tested. No measured case had a halogen, a precursor or a large ligand, or was on Mo or a compound.", "In all 26 whole reactions that were checked against tabulated enthalpies (of metal halides, carbonyls and RuO₄), all four methods put the way from the gaseous precursor to the film too far uphill, by a mean 1.6 to 1.9 eV a molecule (47% to 57% of the mean size). Their spread doesn't show this error, and how it's shared among the steps is unknown.", "A random 75 early fragments were searched again, about three times as hard and from another seed. In rev-vdW-DF2 that found a state over 0.1 eV lower (3% of a mean formation energy) in 6 of them, by at most 0.8 eV. The larger ones among them had had about 50 to 65 starts on PET-MAD, where later ones have 112."], "first_starts_that_became_something_else_on_PET-MAD": {"Ta(CH3C(CH2)(CH3)N)(N(CH3)2)2* + N(CH3)2*": 20, "Ta(CH3N(CH3)CH2C(CH3)2N)(N(CH3)2)2*": 4, "Ta(cyclo[C(CH3)2CH2N])(N(CH3)2)3*": 3, "Ta((CH3)3CN)(CH3NCH2)(N(CH3)2)2*": 2, "others": 2}, "formation_energy_eV": {"reaction": "Ta(solid) + 10 CH4(g) + 4 NH3(g) → Ta(CH3C(CH2)(CH3)N)(N(CH3)2)3* + 13 H2(g)", "rev-vdW-DF2": 3.96, "r²SCAN+rVV10": 4.51, "optB88-vdW": 3.26, "RPBE": 9.15, "range": "5.89 eV, 113% of their mean size (1.25 eV without RPBE)", "signs": "agree"}, "in_rev-vdW-DF2": {"bonded": "Ta to 1 N and 2 Ta; C to 1 Ta; N to 1 Ta (×2)", "bonds_to_the_slab_Å": {"Ta1–N(s)": [2.01], "Ta1–Ta(s)": [3.1, 3.38], "C2–Ta(s)": [2.2], "N28–Ta(s)": [2.24], "N37–Ta(s)": [2.26]}, "own_bonds_Å": {"C2–C5": 1.55, "C5–C6": 1.54, "C5–C10": 1.54, "Ta1–N14": 1.82, "C5–N14": 1.48, "Ta1–N19": 2.02, "C15–N19": 1.46, "N19–C20": 1.46, "Ta1–N28": 2.32, "C24–N28": 1.48, "N28–C29": 1.48, "Ta1–N37": 2.45, "C33–N37": 1.49, "N37–C38": 1.49}, "bader_charge_e": -0.59, "bader_charges_e": {"Ta1": 2.36, "C2": -0.43, "C5": 0.37, "C6": 0.03, "C10": 0.03, "N14": -1.18, "C15": 0.34, "N19": -1.14, "C20": 0.33, "C24": 0.29, "N28": -1.18, "C29": 0.29, "C33": 0.27, "N37": -1.15, "C38": 0.27}, "work_function_eV": {"clean": 4.27, "with_it": 3.51}, "d_band_centre_of_the_bonded_atoms_when_clean_eV": 0.83, "largest_move_of_a_slab_atom_Å": 0.19, "wavenumbers_cm-1": "50 63 63 77 90 103 110 120 129 150 155 157 170 186 193 214 219 227 230 235 247 251 258 281 284 290 302 317 327 342 350 355 368 377 394 425 433 476 481 484 494 527 564 608 811 863 892 899 908 941 977 995 1008 1036 1041 1055 1062 1068 1075 1077 1083 1091 1118 1127 1130 1132 1151 1151 1176 1197 1213 1238 1335 1347 1363 1373 1380 1391 1398 1405 1411 1417 1418 1419 1426 1428 1430 1435 1438 1442 1445 1448 1450 1451 1458 1464 1466 2864 2867 2871 2875 2877 2894 2895 2905 2905 2913 2923 2938 2939 2944 2946 2948 2961 2974 2990 3002 3012 3021 3029 3033 3042 3052", "poses_and_their_eV_above_it_on_the_structures_mesh": [["Ta to 1 N and 2 Ta; C to 1 Ta; N to 1 Ta (×2)", 0.0], ["Ta to 1 N and 2 Ta; C to 2 Ta; H to 1 Ta (×2); N to 1 Ta (×2)", 0.02], ["Ta to 4 Ta; C to 2 Ta; N to 1 Ta (×3)", 0.02], ["Ta to 1 N and 2 Ta; C to 1 Ta (×2); N to 1 Ta (×2); H to 1 Ta", 0.33]], "structure_Å": "Ta1 0.00 0.00 1.90; C2 4.17 -1.21 1.55; H3 3.96 -2.29 1.39; H4 5.14 -1.18 2.10; C5 3.10 -0.66 2.52; C6 2.87 -1.71 3.63; H7 2.12 -1.37 4.37; H8 2.53 -2.66 3.20; H9 3.81 -1.89 4.16; C10 3.68 0.61 3.18; H11 4.59 0.34 3.72; H12 3.95 1.36 2.42; H13 2.97 1.05 3.90; N14 1.78 -0.36 1.92; C15 -0.22 0.45 4.97; H16 -0.64 -0.30 5.66; H17 0.86 0.27 4.87; H18 -0.36 1.44 5.43; N19 -0.88 0.39 3.67; C20 -2.30 0.68 3.79; H21 -2.47 1.67 4.25; H22 -2.81 -0.07 4.43; H23 -2.80 0.68 2.80; C24 -0.10 -3.17 2.38; H25 0.90 -3.18 1.92; H26 -0.56 -4.16 2.25; H27 0.00 -2.98 3.47; N28 -0.94 -2.12 1.76; C29 -2.28 -2.23 2.38; H30 -2.21 -2.13 3.48; H31 -2.72 -3.22 2.15; H32 -2.96 -1.46 1.99; C33 1.41 2.87 2.48; H34 2.39 2.56 2.10; H35 1.39 3.98 2.54; H36 1.26 2.47 3.49; N37 0.34 2.40 1.56; C38 -0.91 3.05 2.03; H39 -1.80 2.61 1.55; H40 -0.90 4.14 1.84; H41 -1.02 2.91 3.12; Ta(s) 1.34 -0.02 -0.90; Ta(s) -1.02 -2.18 -0.47; N(s) -0.52 -0.17 -0.04; Ta(s) 4.61 -0.37 -0.43; Ta(s) 0.92 3.32 -0.42"}, "run_times": ["a search for a fragment's poses with the learned potential PET-MAD (209 atoms): 2,455 s on 16 vCPUs (AMD EPYC).", "relaxations with a learned potential, and not DFT (209 atoms): 49 s on one shared H100.", "rev-vdW-DF2 relaxation of a slab, 5 runs (168 to 209 atoms): 202 to 3,977 s each on 16 vCPUs (AMD EPYC, Intel Xeon).", "a run of the DFT code that needed more memory, 3 runs (168 to 209 atoms): 312 to 791 s each on 16 vCPUs (AMD EPYC, Intel Xeon).", "rev-vdW-DF2 single point on a slab, with a search for lower electronic states, 3 runs (168 to 209 atoms): 614 to 890 s each on 32 vCPUs (AMD EPYC).", "r²SCAN+rVV10 single point on a slab, with a search for lower electronic states, 2 runs (168 to 209 atoms): 824 to 1,000 s each on 16 vCPUs (Intel Xeon).", "optB88-vdW single point on a slab, with a search for lower electronic states, 2 runs (168 to 209 atoms): 251 to 496 s each on 16 vCPUs (AMD EPYC, Intel Xeon).", "RPBE single point on a slab, with a search for lower electronic states, 2 runs (168 to 209 atoms): 225 to 431 s each on 16 vCPUs (AMD EPYC, Intel Xeon).", "rev-vdW-DF2 single point on a slab, with a search for lower electronic states (168 atoms): 192 s on 16 vCPUs (AMD EPYC).", "rev-vdW-DF2 force constants of an adsorbate by finite differences in the DFT code, 7 runs (209 atoms): 3,103 to 6,641 s each on 16 vCPUs (AMD EPYC, Intel Xeon)."]}